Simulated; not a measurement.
{"material": "amorphous B₃₆N₂₇H₂₁Si₁₆ at 2.786 g/cm³", "family": "covalent amorphous films", "design": {"base": "B", "second": "N", "second_percent": 27, "third": "Si", "third_percent": 16, "fourth": "H", "fourth_percent": 21, "packing": 105}, "nominal_atomic_percent": {"B": 36.0, "H": 21.0, "N": 27.0, "Si": 16.0}, "method": "Learned potentials (NEPs) cooled 6 melts of about 118 atoms (starting temperature 3400 to 4000 K) at 7.3 to 8.8 K/ps, at the design's density. Of several coolings of each, the amorphous one of lowest energy was annealed by the learned potential PET-MAD. The amorphous ones were 6 from NEP89. r²SCAN+rVV10 then relaxed each glass's atoms at 0 K. Springs hindered gas molecules from forming while it was hot, and where there is Si they also hinder any O from bonding to C or H. The density is an input. So fast a quench leaves far more dangling bonds than a real film has, and the composition may really crystallise or unmix. VASP then calculated the cells in r²SCAN+rVV10 at one k-point, without spin. A cell counts as relaxed if no force is over 0.15 eV/Å. A learned potential proposes how the ions follow a strain or a field, and directions in which it slides are pinned. That can leave one cell's modulus a fifth too high. The moduli are Voigt's averages, an upper bound. Neighbours are counted within 0.4 Å of the sum of their covalent radii but not across four-membered rings, and their means are over the atoms other than hydrogen. The mean bond length averages each kind of bond's median, and leaves out bonds to hydrogen. The formation energy is from the elements' crystals and molecules, whose runs had their own cutoff and k-meshes, with no correction. The electrons' responses are plain r²SCAN's. The spectrum is of independent electrons on a finer mesh, with the empty bands raised by HSE06's shift. The index is at 633 nm, from ε∞ in a finite field, with that spectrum's dispersion. A defect's absorption can pull a cell's index below √ε∞.", "check_against_measurements": {"summary": "Against measurements on deposited films, at their measured densities, this method's mean error, and its root-mean-square error in a change, were: Young's modulus 15% high and 31% (9 cases, and 4 with no value); index 31% high and 76% (10 cases, and 7 with no value); dielectric constant κ 4% low and 23% (13 cases, and 1 with no value). Over amorphous materials of all sorts, they were 1% high and 2% for 50 bond lengths, and 1% high and 13% for 53 coordination numbers. The index did no better than predicting no change. No formation energy or thermal conductivity was compared.", "properties": {"Young's modulus": {"bar": "missed, with an error in a change of 31%, against a bar of 22% and 143% for predicting no change", "least_change_taken_as_resolved": "37%"}, "dielectric constant κ": {"bar": "missed, with an error in a change of 23%, against a bar of 15% and 40% for predicting no change", "least_change_taken_as_resolved": "27%"}, "mean bond length": {"bar": "missed, with an error in a change of 2.7% among films, against a bar of 2% and 22% for predicting no change", "least_change_taken_as_resolved": "4%"}, "mean coordination number": {"bar": "missed, with an error in a change of 13% (15% among films), against a bar of 10% and 69% for predicting no change", "least_change_taken_as_resolved": "17%"}}, "failed": {"refractive index": "an error in a change of 76%, against a bar of 3.5% and 18% for predicting no change"}}, "density_g_per_cm3": {"mean": 2.786, "standard_error": 0.0, "cells": 6}, "youngs_modulus_gpa": {"mean": 298.19, "standard_error": 6.398, "cells": 6}, "refractive_index": {"mean": 2.804, "standard_error": 0.033, "cells": 3}, "static_dielectric_constant": {"mean": 12.04, "standard_error": 0.371, "cells": 3}, "mean_coordination": {"mean": 4.215, "standard_error": 0.037, "cells": 6}, "mean_bond_length_angstrom": {"mean": 1.723, "standard_error": 0.007, "cells": 6}, "formation_energy_ev_per_atom": {"mean": -0.331, "standard_error": 0.012, "cells": 6}, "pressure_gpa": {"mean": 13.34, "standard_error": 0.711, "cells": 6}, "reuss_lower_bound_on_youngs_modulus_gpa": 290.6, "neighbours": {"B": {"B": {"number": 2.29, "median_distance_angstrom": 1.76}, "H": {"number": 0.502, "median_distance_angstrom": 1.224}, "N": {"number": 1.365, "median_distance_angstrom": 1.521}, "Si": {"number": 0.561, "median_distance_angstrom": 2.01}}, "H": {"B": {"number": 0.865, "median_distance_angstrom": 1.224}, "N": {"number": 0.203, "median_distance_angstrom": 1.026}, "Si": {"number": 0.203, "median_distance_angstrom": 1.503}}, "N": {"B": {"number": 1.822, "median_distance_angstrom": 1.521}, "H": {"number": 0.157, "median_distance_angstrom": 1.026}, "Si": {"number": 1.482, "median_distance_angstrom": 1.75}}, "Si": {"B": {"number": 1.265, "median_distance_angstrom": 2.01}, "H": {"number": 0.265, "median_distance_angstrom": 1.503}, "N": {"number": 2.504, "median_distance_angstrom": 1.75}, "Si": {"number": 0.319, "median_distance_angstrom": 2.295}}}, "notes_on_the_results": {"remarks": ["Cell 2 gave no response to a field. Its ε∞ was very uneven or far too large, as a level in the gap can make it, and is left out.", "HSE06's highest filled and lowest empty levels at Γ, which may be a defect's, lie 1.79, 1.57, 1.28, 1.10 eV apart in the cells. It puts the six levels on each side of the gap 0.61 eV further apart, on average, than r²SCAN does.", "The cells' own indices are 2.764, 2.870, 2.793.", "These cells' mean spectrum absorbs at the index's wavelength (α is about 70,000 cm⁻¹), so that figure is the real part."]}, "run_times": ["melt and quenches on learned NEPs in LAMMPS, and an anneal on PET-MAD-S 1.6, 6 runs (114 to 119 atoms): 7,794 to 8,301 s each on 4 vCPUs (AMD EPYC).", "r²SCAN+rVV10 relaxation in VASP, 6 runs (114 to 119 atoms): 388 to 730 s each on 16 vCPUs (AMD EPYC).", "r²SCAN response to a field in VASP, 4 runs (117 to 119 atoms): 384 to 1,003 s each on 16 vCPUs (AMD EPYC, Intel Xeon).", "r²SCAN+rVV10 force constants in VASP, 4 runs (117 to 119 atoms): 453 to 868 s each on 16 vCPUs (AMD EPYC, Intel Xeon).", "r²SCAN+rVV10 elastic constants in VASP, 6 runs (114 to 119 atoms): 597 to 1,125 s each on 16 vCPUs (AMD EPYC, Intel Xeon).", "HSE06 levels in VASP, 4 runs (117 to 119 atoms): 66 to 120 s each on 16 vCPUs (AMD EPYC, Intel Xeon).", "r²SCAN optical spectrum in VASP, 4 runs (117 to 119 atoms): 186 to 305 s each on 16 vCPUs (AMD EPYC, Intel Xeon)."]}